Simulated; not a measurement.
{"formula": "CaV2O4", "space_group": "P2_1/m", "property": "altermagnetism and spin splitting", "method": {"name": "r²SCAN+U (U = 1 eV on V)", "program": "dft", "known_error": "Its classing of a given order agreed with a second analysis for all 137 antiferromagnets in our tests, so it is as sure as the calculated order and structure."}, "notes": ["The remaining notes are on the crystal's structure and ground state.", "In our tests on oxides, the gap in r²SCAN with a U missed measured ones by 0.5 eV on average, and was about as often too wide as too narrow.", "r²SCAN+U can choose the wrong magnetic order, or give one to a crystal that really has none."], "caution": "The crystal's structure or ground state is in some doubt; see the notes after the results.", "structure": {"cell": {"a": 5.117, "b": 11.111, "c": 5.898, "beta": 90.62}, "sites": [["Ca", "2e", 0.1586, 0.25, 0.2589], ["Ca", "2e", 0.5309, 0.25, 0.762], ["V", "2a", 0, 0, 0], ["V", "2c", 0, 0, 0.5], ["V", "4f", 0.4886, 0.5103, 0.7502], ["O", "4f", 0.1557, 0.5995, 0.749], ["O", "4f", 0.18, 0.588, 0.2505], ["O", "4f", 0.3372, 0.104, 0.5133], ["O", "4f", 0.3372, 0.1048, 0.0053]], "relaxed_in": "r²SCAN+U (U = 1 eV on V)", "starting_structure": "a calculated one from the Materials Project"}, "values": {"is_altermagnet": false, "largest_spin_moment_within_a_sphere_μB": 1.48, "best_other_order_less_best_altermagnet_meV_per_magnetic_atom": -13}, "measured": ["Measured on CaV2O4 (monoclinic distorted CaFe2O4-type, P21/c): ordered moment 0.97 μB (single crystal, for V, 6 K, single-crystal neutron diffraction).", "Measured on CaV2O4 (monoclinic distorted CaFe2O4-type, P21/c): ordered moment 1.01 μB (single crystal, for V, 6 K, single-crystal neutron diffraction).", "Measured on CaV2O4 (antiferromagnetic low-temperature phase, P21/c): ordered moment 1.06 μB (for V, neutron powder diffraction)."], "ground_state": {"method": "r²SCAN+U", "program": "dft", "energy_above_hull_meV_per_atom": 23, "magnetic_order": "antiferromagnetic"}, "notes_on_the_results": {"notes": ["In the calculated order, spins are parallel out to 2.89 Å, and opposed in all of the V1–V3 pairs at 2.92 Å and in all of the V1–V2 pairs at 2.95 Å. An element's sites are numbered as they come in the structure. The real crystal's pattern can be another.", "It isn't an altermagnet, since a translation takes one spin's atoms to the other's, which makes the two spins' bands the same at every k-point. Of the orders that were searched, the best altermagnet lies 13 meV per V higher. That compares the best order of each sort on the structure and k-points of the search's rougher runs, and so leaves out what each gains by relaxing.", "The remaining notes are on the crystal's structure and ground state.", "The crystal's relaxation began in space group P2_1 with 28 atoms in the primitive cell, and ended within 0.03 Å of the higher symmetry of space group P2_1/m.", "The crystal lies 23 meV per atom above another structure of this formula, one from the Materials Project in space group P2_1/c."]}}